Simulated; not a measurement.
{"formula": "KTlNbCl6", "space_group": "P-31c", "property": "effective masses", "method": {"name": "r²SCAN+rVV10 without spin–orbit coupling or phonons, as the bare bands' conductivity masses, averaged over each edge's carriers at 300 K", "program": "The DFT code and BoltzTraP2 26.3.1"}, "notes": ["A carrier's mass is the harmonic mean over directions.", "The distance to the next band is the least at one k-point, among the states within 0.1 eV of the edge.", "The masses are averaged over magnetic domains.", "A density-of-states mass is that of one band with both spins which would hold as many carriers.", "Spin–orbit coupling on its heavy atoms can change the masses markedly.", "The moments are held in their order, which a real crystal may have lost at 300 K. Another order, even of nearly the same energy, can halve or double a heavy mass.", "The remaining notes are on the crystal's structure and ground state.", "Without a U, the gap in r²SCAN+rVV10 of a compound with moments on an open d shell can be several times too narrow.", "r²SCAN+rVV10 can choose the wrong magnetic order, or give one to a crystal that really has none."], "caution": "Some of these results are doubtful; see the notes after them.", "structure": {"cell": {"a": 7.503, "c": 11.17}, "sites": [["K", "2b", 0, 0, 0], ["Tl", "2c", "1/3", "2/3", 0.25], ["Nb", "2d", "2/3", "1/3", 0.25], ["Cl", "12i", 0.0719, 0.4006, 0.6246]], "relaxed_in": "r²SCAN+rVV10", "starting_structure": "a calculated one from the Alexandria database"}, "values": {"electron_mass_mₑ": 6.3, "electron_masses_by_direction_mₑ": {"in the ab plane": 5.7, "along c": 8.2}, "electron_density_of_states_mass_mₑ": 3.5, "effective_density_of_conduction_states_at_300_K_per_cm3": 1.6e+20, "conduction_bottom_at": "Γ", "distance_to_the_next_conduction_band_of_its_spin_eV": 0.0, "distance_to_the_conduction_bottom_of_the_other_spin_eV": 0.46, "hole_mass_mₑ": 6.3, "hole_masses_by_direction_mₑ": {"in the ab plane": 4.5, "along c": 28}, "hole_density_of_states_mass_mₑ": 5.3, "effective_density_of_valence_states_at_300_K_per_cm3": 3e+20, "valence_top_at": "L", "distance_to_the_next_valence_band_of_its_spin_eV": 0.0, "distance_to_the_valence_top_of_the_other_spin_eV": 2.22}, "ground_state": {"method": "r²SCAN+rVV10", "program": "dft", "energy_above_hull_meV_per_atom": 65, "magnetic_order": "ferromagnetic", "kind_of_order_is_decided_in_this_method": false}, "notes_on_the_results": {"notes": ["The gap of these bands, 0.36 eV, is well under HSE06's, 1.47, so their edges may be other states than the real ones, or have other shapes.", "The remaining notes are on the crystal's structure and ground state.", "The magnetic order is undecided, since the lowest states are too close to rank with confidence.", "The gap depends on the order: in r²SCAN+rVV10 and on the same k-points, another state, with opposed spins and no net moment, has a gap that is 0.09 eV wider.", "A distortion to a lower symmetry strains the crystal by up to 0.3% and shifts atoms by up to 0.06 Å, which is averaged out in the structure that is given."], "on_the_method": {"known_error": "We have no test on magnets or on bands as narrow as its electrons' and holes', whose masses depend strongly on the functional, and whose real carriers often hop as small polarons."}}, "run_times": {"this_property": ["r²SCAN+rVV10 single point with band energies, 5 runs (18 atoms, 75 k-points, spin-polarised): from 39 s (bands at 33 k-points) to 1.8 min (bands at 320 k-points) on 16 vCPUs (Intel Xeon), summing to 6.8 min.", "BoltzTraP2, band interpolation and Boltzmann transport (18 atoms, 7 bands, 383 irreducible k-points): 4 s on 4 vCPUs (Intel Xeon).", "Together these used 1.8 vCPU-hours."]}}